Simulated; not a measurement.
{"property": "formation energy and charge levels of a defect in a 2D semiconductor or insulator", "host": "monolayer MoTe₂ (2H)", "formula": "MoTe2", "defect": "S on a site of Te beside S on a site of Te in the same plane of atoms", "symbol": "S_Te–S_Te", "series": ["Atoms on a site of Te, beside another of the same in the same plane of atoms, in monolayer MoTe₂, with what is put in changing", "Monolayers with S on the site of an anion beside S on the site of an anion in the same plane of atoms, with the host changing"], "method": "Plane-wave PAW DFT in our DFT code, on a free-standing monolayer that repeats only in its plane, with no symmetry and no vibrations. r²SCAN+rVV10 made 55 rough relaxations in a cell of 36 sites at one k-point, from different sites, remade bonds, random moves and net spins, and from the lowest neutral shapes among 120 relaxations in a learned potential. The search had no starts from the learned potential PET-MAD. In 3,051 other cases its starts gave a neutral form over 0.1 eV (4% of a typical gap) below the other first starts' in 1.0%, and such a form of another defect in 2.4%. That test covered only neutral states. r²SCAN+rVV10 relaxed the lowest few at each charge in the main cell of 108 sites at Γ, and HSE06, which has no dispersion here, relaxed the lowest few of those, and each charge's shape at the next. r²SCAN+rVV10 also tried HSE06's lowest. rev-vdW-DF2 relaxed only r²SCAN+rVV10's lowest, or failing that HSE06's. Each of these three functionals has its own lattice, which is held. Forces were brought under 0.025 eV/Å. The charges from −2 to +2 were tried. The screened hybrid is a single point on HSE06's structure. It is r²SCAN with a share of exact exchange that follows the sheet's calculated screening, from 5% at short range to 100% at long range. Spin–orbit coupling is only in the values that name it, which are single points with any moment along the normal. Each listed charge's lowest state in the main cell was tested by our DFT code's search for lower electronic states. A charged cell is corrected to a lone defect by our own form of the dielectric-slab correction (after Komsa and others, Phys. Rev. X 4, 031044), with r²SCAN+rVV10's static polarisabilities and the far atoms' potentials.", "lab_check_and_known_error": "This kind missed its lab check for levels, sites and ionisation energies, and passed it for the type of doping. The levels were measured by tunnelling in Mo and W dichalcogenides on substrates, while these sheets are free, and are themselves uncertain by 0.1 to 0.35 eV. With spin–orbit shifts added, HSE06's one-electron levels missed 21 measured depths by 0.30 eV on average (14% of the gap, against a mark of 10%), mostly by being shallower, and ordered 87% of clearly different pairs rightly. Its charge transition levels missed 12 by 0.29 eV (15%), the screened hybrid's by 0.27 (14%), and both ordered only 55% rightly. HSE06 had the measured type of doping in 24 of 26 cases, and the site, shape or spin in 10 of 14, some of them measured on thicker crystals, and two hosts' ionisation energies missed by 3% on average. Before doubtful measurements were set aside those were 25 of 29, 10 of 15 and, for three hosts, 6%. No formation energy was checked against a measurement. In r²SCAN+rVV10, and mostly in Mo and W dichalcogenides, a cell about twice as large moved formation energies and levels by 0.02 eV on average (under 1% of the mean energy or gap), though a shallow carrier's can move by 0.2. In that functional VASP repeated 49 formation energies to 0.02 eV on average (0.7% of their mean size), and 99 levels to under 0.01 eV (0.3% of the gap). In 59 cases from across this kind, a search with three times the starts found an HSE06 state that was over 0.1 eV lower (4% of a typical gap) at 10 of 195 charges, by up to 0.85 eV, though at none in a Mo or W dichalcogenide.", "definitions": "A defect counts as named while its guests stay near their sites and no other atom leaves its own by most of a bond. Other defects of the same atoms, such as swaps, weren't searched in full. Charge transition levels are thermodynamic, between the lowest shapes and spins found at each charge, and include the weakly screened energy of charging a sheet in vacuum. Of the band gaps, only the screened hybrid's and G₀W₀'s have that energy too, so a level just beyond another method's edge (a negative depth) can be inside a free sheet's gap. The screened hybrid's depths can be a few tenths of an eV too large, as its gap is mostly wider than G₀W₀'s and lacks spin–orbit coupling. A substrate or a dielectric would narrow the gap, and make donors and acceptors shallower. A carrier spreads over the cell if its mean weight on the outer half of the atoms is over 60% of that on all. A charge that is only such a carrier isn't counted, and a method that doesn't hold a charge has no value for its levels. A defect that is positive at mid-gap acts as a donor, and one that is negative as an acceptor, while a neutral one may still be a deep trap. There two charges are given where a level lies within 0.1 eV, and a neutral defect's spread carrier counts as given up. The screening length is 2π times the in-plane polarisability. One-electron levels are Kohn–Sham eigenvalues above that method's valence band, aligned by the far atoms with no charge correction. They're among the ten bands on either side of the last filled one, less those that spread over the cell. Without spin or spin–orbit coupling each holds two electrons. HSE06's solid reservoirs have r²SCAN+rVV10's cells, which are scaled to its own minimum unless they hold layers, chains or molecules. In a limit that is rich in one of the host's elements, the monolayer sets the other's, and no further compound is considered. A method in which the monolayer is unstable against its elements has no such limits. Heights count from the bent sheet, and nearest atoms are in Å from the defect's middle, with z along the normal. Moments are Hirshfeld's. A small v is a vacancy.", "notes": ["S_Te–S_Te(-1) has opposed moments in HSE06, which favours them, so it may be a broken-symmetry stand-in for the true spin state. Its largest moment is 0.8 μB there, and 0.6 in r²SCAN+rVV10.", "At the charge +2, r²SCAN+rVV10 didn't hold a further hole at the defect.", "At the charge +1, r²SCAN+rVV10 didn't hold a further hole at the defect.", "In HSE06 the level to the charge -2 lies well inside the conduction band, and isn't listed.", "In HSE06 and the screened hybrid the charge -1 is stable over less than 0.15 eV, which is within the method's error."], "host_values": {"lattice_constants_Å": {"HSE06": [3.512], "r²SCAN+rVV10": [3.54], "rev-vdW-DF2": [3.538]}, "bonds_in_HSE06_Å": {"Mo–Te": [2.7]}, "band_gap_eV": {"HSE06": 1.57, "screened hybrid": 1.9, "r²SCAN+rVV10": 1.17, "rev-vdW-DF2": 1.11, "r²SCAN+rVV10 with spin–orbit coupling": 1.04, "G₀W₀ from r²SCAN, on HSE06's structure": 1.67}, "valence_band_from_the_vacuum_eV": {"HSE06": -5.22, "screened hybrid": -5.4, "r²SCAN+rVV10": -5.08, "rev-vdW-DF2": -5.08, "r²SCAN+rVV10 with spin–orbit coupling": -4.95}, "static_screening_length_in_r²SCAN+rVV10_Å": 67.6, "carriers_trapped_by_the_perfect_sheet": {"about": "In the same cells and methods, the sheet with no defect was searched for a pair of holes or of electrons that traps itself, from joined atoms and broken bonds, and in HSE06 for a single carrier, from a few distortions. A positive depth means that they are lower trapped than in the band, and a negative one that the state is metastable. No barrier to trapping was calculated, and none of this was checked against a measurement.", "states": [{"carriers": "an electron", "structure_in_HSE06": "No bond is made or broken. The largest moment is 0.78 μB, on Mo.", "transition": "(0/-1)", "below_the_conduction_band_eV": {"HSE06": -0.06, "screened hybrid": 0.02}}, {"carriers": "two electrons", "structure_in_HSE06": "No bond is made or broken. The largest moment is 0.80 μB, on Mo.", "transition": "(0/-2)", "below_the_conduction_band_eV": {"HSE06": -0.33, "screened hybrid": -0.24}}]}, "formation_energy_eV_per_formula_unit": {"HSE06": -1.0, "r²SCAN+rVV10": -0.66, "rev-vdW-DF2": -0.53}}, "formation_energy_when_neutral_eV": {"from α-S and solid Te (P3_121)": {"HSE06": -1.64, "r²SCAN+rVV10": -1.85, "rev-vdW-DF2": -1.91}, "on the two limits": "They are lower bounds, since a guest's own compounds with the host's elements may form first, which can raise them by several eV.", "Mo-rich, with S from α-S": {"HSE06": -2.64, "r²SCAN+rVV10": -2.51, "rev-vdW-DF2": -2.44}, "Te-rich, with S from α-S": {"HSE06": -1.64, "r²SCAN+rVV10": -1.85, "rev-vdW-DF2": -1.91}}, "energy_to_part_it_into_its_two_neutral_defects_eV": {"HSE06": -0.04, "r²SCAN+rVV10": -0.04, "rev-vdW-DF2": -0.04}, "charge_with_the_Fermi_level_at_mid_gap": {"HSE06": "0", "screened hybrid": "0", "r²SCAN+rVV10": "0", "rev-vdW-DF2": "0"}, "charges_stable_within_the_gap": {"HSE06": [0, -1], "screened hybrid": [0, -1]}, "charge_transition_levels": [{"transition": "(0/-1)", "caution": "Some of these results are doubtful; see the notes after them.", "from_the_vacuum_eV": {"HSE06": -3.7, "screened hybrid": -3.61, "r²SCAN+rVV10": -3.68, "r²SCAN+rVV10 with spin–orbit coupling": -3.67}, "above_the_valence_band_eV": {"HSE06": 1.52, "screened hybrid": 1.79, "r²SCAN+rVV10": 1.39, "r²SCAN+rVV10 with spin–orbit coupling": 1.28}, "below_the_conduction_band_eV": {"HSE06": 0.05, "screened hybrid": 0.11, "r²SCAN+rVV10": -0.22, "r²SCAN+rVV10 with spin–orbit coupling": -0.24}, "notes_on_the_results": {"caution": ["In HSE06 and the screened hybrid the perfect sheet's own level for trapped electrons is deeper than this one or within 0.2 eV of it, so in this step the defect holds them little better, if at all. At the charge -1 the carrier is lower when spread over the cell in r²SCAN+rVV10, where a higher state that holds it is counted."]}}], "agreement_of_the_methods": "HSE06, r²SCAN+rVV10 and rev-vdW-DF2 agree on the sign of the formation energy from the elements, and span 0.27 eV, or 14% of the largest. HSE06, screened hybrid, r²SCAN+rVV10 and rev-vdW-DF2 agree on its charge at mid-gap. From the vacuum, the 3 functionals' (0/-1) levels span 0.09 eV, or 6% of HSE06's gap.", "states": [{"charge": 0, "method": "HSE06", "net_spin_μB": 0, "structure": "One S lies 0.42 Å inwards and 0.06 Å sideways from a site of Te, with 3 Mo at 2.40 (×2) and 2.41 Å. One S lies 0.42 Å inwards and 0.06 Å sideways from a site of Te, with 3 Mo at 2.40 (×2) and 2.41 Å. The two sites are 3.51 Å apart, in one plane of atoms. The S and the other S are 3.40 Å apart.", "Bader_charges_e": ["S -0.80", "S -0.80"], "one_electron_levels_in_the_gap_eV": {"HSE06": [], "r²SCAN+rVV10 with spin–orbit coupling": []}, "nearest_atoms": ["S 0.85 -1.47 1.28", "S -0.85 1.47 1.28", "Mo 2.55 -0.55 -0.12", "Mo 0.80 2.48 -0.12", "Mo 0.86 -3.43 -0.10", "Mo -2.54 2.46 -0.10", "Mo -0.79 -0.46 -0.17", "Te 0.88 -1.52 -2.02", "Te -0.87 1.52 -2.02", "Te -2.51 -1.45 1.68", "Te 2.53 1.46 1.68", "Te 0.85 4.47 1.72", "Te -2.59 4.48 1.72", "Te 2.59 -4.48 1.72", "Te 4.30 -1.50 1.72", "Te -0.83 -4.48 1.73", "Te -4.30 1.52 1.73"]}, {"charge": -1, "method": "HSE06", "net_spin_μB": 1, "structure": "One S lies 0.37 Å inwards and 0.17 Å sideways from a site of Te, with 3 Mo at 2.38 (×2) and 2.41 Å. One S lies 0.41 Å inwards from a site of Te, with 3 Mo at 2.40 Å. The two sites are 3.51 Å apart, in one plane of atoms. The S and the other S are 3.32 Å apart.", "largest_moments_μB": ["Mo 0.82", "Mo 0.78", "Mo -0.52", "Mo -0.12", "Mo 0.08", "Mo -0.08", "Mo -0.07"], "Bader_charges_e": ["S -0.80", "S -0.80"], "one_electron_levels_in_the_gap_eV": {"HSE06": ["0.62: up, filled, 72% on Mo, 26% on Te"], "r²SCAN+rVV10 with spin–orbit coupling": ["0.78: filled"]}, "charge_correction_eV": 0.66, "nearest_atoms": ["S 0.84 -1.43 1.32", "S -0.84 1.43 1.28", "Mo 0.83 -3.33 -0.11", "Mo 0.80 2.44 -0.13", "Mo 2.55 -0.59 -0.13", "Mo -0.78 -0.47 -0.18", "Mo -2.54 2.41 -0.11", "Te -0.87 1.49 -2.03", "Te 2.54 1.42 1.68", "Te -2.49 -1.51 1.67", "Te 0.88 -1.51 -2.07", "Te 4.28 -1.57 1.71", "Te 2.54 -4.58 1.66", "Te -4.29 1.45 1.72", "Te -0.82 -4.56 1.69", "Te -2.58 4.42 1.72", "Te 0.86 4.42 1.72"], "next_states_found": [{"higher_by_eV": {"HSE06": 0.18}, "net_spin_μB": 1, "structure": "One S lies 0.44 Å inwards and 0.06 Å sideways from a site of Te, with 3 Mo at 2.40 (×2) and 2.42 Å. One S lies 0.44 Å inwards and 0.06 Å sideways from a site of Te, with 3 Mo at 2.40 (×2) and 2.42 Å. The two sites are 3.51 Å apart, in one plane of atoms. The S and the other S are 3.40 Å apart. Its moments are opposed (a broken-symmetry state), so this isn't a true gap between multiplets."}]}], "run_times": ["r²SCAN+rVV10 single point in our DFT code (36 atoms): 14 s on 4 vCPUs (AMD EPYC).", "r²SCAN+rVV10 rough relaxations of the search, up to eight in turn, in our DFT code, 13 runs (36 atoms): 36 to 985 s each on 4 vCPUs (AMD EPYC 9755).", "relaxations with a learned potential, and not DFT (36 atoms): 4 s on one shared H100.", "r²SCAN+rVV10 single point in our DFT code, 4 runs (108 atoms): 43 to 214 s each on 16 vCPUs (AMD EPYC, AMD EPYC 9755, Intel Xeon 6975P-C).", "r²SCAN+rVV10 relaxation in our DFT code, 8 runs (108 atoms): 126 to 859 s each on 16 vCPUs (AMD EPYC 9755, Intel Xeon 6975P-C).", "HSE06 single point in our DFT code (108 atoms): 14 s on one H100.", "HSE06 relaxation in our DFT code, 8 runs (108 atoms): 14 to 35 s each on one H100.", "HSE06 search for a lower electronic state in our DFT code, 3 runs (108 atoms): 57 to 215 s each on one H100.", "r²SCAN+rVV10 search for a lower electronic state in our DFT code, 2 runs (108 atoms): 865 to 991 s each on 16 vCPUs (AMD EPYC 9755).", "screened hybrid single point in our DFT code (108 atoms): 31 s on one H200.", "screened hybrid single point with a search for a lower electronic state in our DFT code, 3 runs (108 atoms): 49 to 175 s each on one H100.", "rev-vdW-DF2 single point in our DFT code (108 atoms): 26 s on 16 vCPUs (AMD EPYC).", "rev-vdW-DF2 relaxation with a search for a lower electronic state in our DFT code, 3 runs (108 atoms): 126 to 785 s each on 16 vCPUs (AMD EPYC 9755).", "r²SCAN+rVV10 spin–orbit single point in our DFT code (108 atoms): 15 s on one H200.", "r²SCAN+rVV10 spin–orbit single point with a search for a lower electronic state in our DFT code, 2 runs (108 atoms): 28 to 63 s each on one H100."]}